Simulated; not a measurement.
{"film": "amorphous In–Ga–Zn oxide (In:Ga:Zn = 3:2:1)", "defect": "one H in an oxygen vacancy", "method": "Plane-wave PAW DFT in VASP 6.6.1, with the potentials In_d, Ga_d_GW, Zn, O and H, at 450 eV, in a periodic amorphous cell of about 72 metal atoms, made self-consistent at the one k-point (¼, ¼, ¼). Each run begins with a rough one in PBEsol, which in a charged cell gives a BRMIX warning, as it starts from neutral atoms. Every run is a single point at a structure that r²SCAN relaxed in our DFT code, in a cell that a learned potential had quenched. A defect's structure is a minimum from a search about one site. It needn't be the lowest there, nor its charge the stable one. The cell has one defect for about 100 O, and a uniform background cancels any charge. Its O are matched to the perfect film's by the least movement, which also names any vacant site, and a distance from the defect is from the nearest of that site and its H. r²SCAN and LAK are meta-GGAs, and HSE06 is a screened hybrid. A quadrupole coupling, as NMR sees it, is C_Q = eQV_zz/h, where V_zz is the largest principal value in size of the electric field gradient at the nucleus, with the atoms at rest and no spin. η is that tensor's asymmetry, from 0 to 1, and near 1 the sign of C_Q means little. Q is 2.85783 for ²H, −25.58 for ¹⁷O, 772 for ¹¹⁵In, 107 for ⁷¹Ga and 122 for ⁶⁷Zn, in mb (Pyykkö, Mol. Phys. 116, 1328, 2018), the last good to 8%. The cores are frozen, so their polarisation is left out. The atoms described are any H, any hydroxyl's O, the nearest metal to any H on metal and, where electrons are trapped, the nearby metal or pair of metals whose spheres gain most s electrons in r²SCAN. Beside an H, those must also match the metals that hold the electrons in our DFT code. If that leaves no O or no metal, the most changed one is added, which is that within 4 Å whose 1s level the defect moves most, up or down. In, Ga and Zn count as bonded to O within 2.65, 2.35 and 2.5 Å, and to H within 2.45, 2.2 and 2.25, and H to O within 1.3.", "film's_making": "The film is modelled by 8 cubic, periodic and stoichiometric cells of 174 atoms, with no surface and no hydrogen of their own. A learned potential cooled each from a melt, at 10 K/ps from 1,900 to 700 K, at no pressure. r²SCAN relaxed the cells to zero pressure, though a cube keeps a shear stress of about 1 GPa, and aged them: it put a vacancy (neutral, and +2) or a proton at each O, or a hydride beside each metal atom, relaxed, undid that and relaxed again, and kept any form that was over 0.04 eV lower with no O–O or metal–metal bond. A wider search can still find lower ones. A sputtered or ALD film isn't made so, and its structure may differ.", "known_errors": "Against PySCF's r²SCAN with all electrons in 11 small molecules, the gradients at In, Ga and Zn were on average 10 to 12% too small with the usual potentials, and 2 to 4% with semicore ones, which free the next s and p shells. With either they were about 4% too small at O, and 3% too large at H. In four cells of amorphous InGaZnO₄, semicore potentials raised In's by 10%, Ga's by 9% and Zn's by 4%. No value here is corrected for that. In five defects' cells with the usual potentials, a cutoff of 600 eV or four k-points moved an element's in r²SCAN by under 1% on average. No larger cell was tried, and no second code has repeated a film.", "lab_check": "Against seven measured couplings of Zn, Ga and O in crystalline oxides and hydroxides, r²SCAN's median miss was 20%, which misses our bar of 15%, LAK's 20% and HSE06's 18%. r²SCAN's were 20 to 26% too small at three Ga, 43% at the one Zn, and up to 17% too large at three O. With semicore potentials, which we tried afterwards, its median miss was 18%. We found none at In or H, or in a film.", "series": "Quadrupole couplings: single H atoms in oxygen vacancies in amorphous In–Ga–Zn oxide (In:Ga:Zn = 3:2:1)", "cell": {"name": "cell 4, site 122", "atoms_with_no_defect": "In36 Ga24 Zn12 O102", "side_Å": 13.03, "film's_density_g/cm³": 6.15}, "charge": "+1", "hydrogen_is": "H on metal", "metals_about_the_vacant_site_in_the_perfect_film": "In3Ga", "atoms_within_4_Å_of_the_defect_or_described_below,_by_their_numbers_in_this_cell,_xyz_in_Å": "the vacant site: 0.17 -0.13 0.07; H 173: 0.00 0.00 0.00; In 35: -0.11 1.02 -1.64; In 19: -1.33 0.93 1.52; In 12: -1.30 -1.75 -0.46; Ga 46: 2.15 -1.44 -0.04; O 139: 0.90 -2.10 -1.26; O 149: 1.61 -1.61 1.67; O 171: -1.79 -0.24 -1.95; O 99: -1.77 2.07 -0.29; O 145: -2.80 -0.44 0.43; O 147: 1.28 2.51 -1.02; O 131: 3.14 0.06 -0.35; O 80: -0.52 -0.11 3.10; O 88: -0.86 -2.91 1.15; O 91: -0.03 2.37 2.10; O 126: 2.38 0.88 2.52; Ga 58: -3.22 0.96 -0.83; O 135: 1.55 0.43 -3.16; In 14: 3.00 1.50 -1.77; Ga 47: 2.65 -0.91 3.04; In 1: 1.07 3.66 1.03", "nuclei": [{"nucleus": "²H of atom 173", "is": "an H on metal", "neighbours_(and_how_many_O_each_metal_has)": "In at 1.93 Å (5 O), In at 2.22 Å (5 O), In at 2.23 Å (5 O); nearest O at 2.61 and 2.66 Å", "C_Q_MHz": {"r²SCAN": 0.02, "LAK": 0.021, "HSE06": 0.021}, "η": {"r²SCAN": 0.48, "LAK": 0.51, "HSE06": 0.48}}, {"nucleus": "¹⁷O of atom 126", "is": "the most changed O within 4 Å", "neighbours_(and_how_many_O_each_metal_has)": "Ga at 1.81 Å (4 O), Ga at 1.88 Å (5 O), In at 2.10 Å (6 O)", "from_the_defect_Å": 3.45, "in_the_perfect_film": "Ga at 1.82 Å (4 O), Ga at 1.83 Å (4 O), In at 2.11 Å (6 O)", "moved_from_there_Å": 0.14, "in_the_perfect_film_in_r²SCAN": {"C_Q_MHz": 3.63, "η": 0.85}, "C_Q_MHz": {"r²SCAN": 3.87, "LAK": 3.58, "HSE06": 4.09}, "η": {"r²SCAN": 0.9, "LAK": 0.94, "HSE06": 0.86}}, {"nucleus": "¹¹⁵In of atom 35", "is": "the nearest metal to an H on metal", "neighbours": "O at 2.08, 2.12, 2.13, 2.33 and 2.38 Å; H at 1.93 Å; nearest metal In at 3.12 Å", "from_the_defect_Å": 1.93, "in_the_perfect_film": "O at 2.09, 2.12, 2.13, 2.16, 2.32 and 2.36 Å; nearest metal In at 3.12 Å", "moved_from_there_Å": 0.04, "in_the_perfect_film_in_r²SCAN": {"C_Q_MHz": 318, "η": 0.48}, "C_Q_MHz": {"r²SCAN": 337, "LAK": 335, "HSE06": 352}, "η": {"r²SCAN": 0.37, "LAK": 0.36, "HSE06": 0.37}}], "other_atoms_within_4_Å": {"columns": "the atom (and its neighbours), its distance from the defect in Å, C_Q in MHz in the perfect film in r²SCAN, the same here in r²SCAN, LAK and HSE06, and η here in r²SCAN", "rows": ["In 19 (5 O and 1 H, was 6 O) 2.22 106 217 216 230 0.31", "In 12 (5 O and 1 H, was 6 O) 2.23 234 287 284 302 0.95", "Ga 46 (4 O, was 5 O) 2.38 16.3 20.1 20.3 21.0 0.52", "O 139 (In2Ga2) 2.48 -3.24 3.30 3.18 -3.39 0.99", "O 149 (InGa2) 2.62 6.41 5.12 4.82 5.29 0.75", "O 171 (In3Ga) 2.66 2.62 1.80 1.82 1.80 0.86", "O 99 (In3Ga) 2.74 -1.99 -1.60 -1.53 -1.71 0.58", "O 145 (In3Ga) 2.86 1.51 -1.65 -1.61 -1.64 0.68", "O 147 (In4) 3.00 -1.68 -1.66 -1.54 -1.76 0.48", "O 131 (In2Ga) 3.00 5.21 5.13 4.75 5.42 0.49", "O 80 (In2Ga) 3.11 5.32 5.24 4.89 5.44 0.20", "O 88 (In2Ga) 3.16 5.04 5.03 4.63 5.26 0.63", "O 91 (In3) 3.17 4.44 4.58 4.20 4.85 0.52", "Ga 58 (5 O) 3.46 -25.8 -28.0 -28.2 -29.1 0.36", "O 135 (In3Ga) 3.54 4.57 4.71 4.53 4.83 0.45", "In 14 (5 O) 3.74 209 224 222 234 0.75", "Ga 47 (5 O, was 4 O) 3.95 12.7 -8.1 -8.0 -8.3 0.47", "In 1 (5 O) 3.95 87 90 90 95 0.64"]}, "run_times": ["r²SCAN ground state, with core levels and field gradients, in VASP, 2 runs (174 atoms): 548 to 738 s each on 16 vCPUs (AMD EPYC).", "LAK ground state, with core levels and field gradients, in VASP (174 atoms): 643 s on 16 vCPUs (AMD EPYC).", "HSE06 ground state, with core levels and field gradients, in VASP (174 atoms): 4,120 s on 16 vCPUs (AMD EPYC)."]}